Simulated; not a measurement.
{"formula": "NaCuF3", "space_group": "P2_1/c", "property": "surface energy and band edges", "of": {"face": "(0 0 1)", "terminations": ["F, with Na at 0.11 Å beneath it as cut", "F, with F at 0.14 Å and 2 Cu at 0.54 Å beneath it as cut"]}, "method": {"name": "r²SCAN on a slab, with HSE06 for the band edges that are marked so", "program": "dft"}, "notes": ["The cut breaks 20.4 Na–F (2.28 to 3.03 Å) and 6.8 Cu–F (1.86 to 2.30 Å) bonds per nm², for the two new faces together.", "The slab's two sides differ, so its energy and stress are their means, and any pair of numbers is in the order of the terminations.", "The slab is bare and stoichiometric. A learned potential (PET-OMat) chose its cut and starting positions, from which r²SCAN relaxed it, with its middle held.", "The remaining notes are on the crystal's structure and ground state.", "r²SCAN can choose the wrong magnetic order, or give one to a crystal that really has none."], "caution": "Some of these results are doubtful; see the notes after them.", "structure": {"cell": {"a": 5.319, "b": 5.525, "c": 9.337, "beta": 121.98}, "sites": [["Na", "4e", 0.2164, 0.0626, 0.7388], ["Cu", "2a", 0, 0, 0], ["Cu", "2d", 0.5, 0, 0.5], ["F", "4e", 0.1378, 0.2098, 0.4502], ["F", "4e", 0.2183, 0.6898, 0.4321], ["F", "4e", 0.3873, 0.0421, 0.2755]], "relaxed_in": "r²SCAN", "starting_structure": "a calculated one from the Materials Project", "slab": {"atoms": 60, "thickness_A": 23.8, "surface_cell": {"a": 5.32, "b": 5.52, "gamma": 90.0}}}, "values": {"mean_surface_energy_J_per_m2": null, "ionisation_energy_eV": null, "electron_affinity_eV": null}, "ground_state": {"method": "r²SCAN", "program": "dft", "energy_above_hull_meV_per_atom": 0, "magnetic_order": "antiferromagnetic"}, "notes_on_the_results": {"notes": ["The slab, or the cell that it's set against, may not have kept the crystal's state of spins and orbitals, since the slab has under a quarter of that cell's gap. So its figures are unreliable, and none is given as a value.", "The remaining notes are on the crystal's structure and ground state.", "Without a U, the gap in r²SCAN of a compound with moments on an open d shell can be several times too narrow."], "on_the_method": {"known_error": "None applies, since it gives no value."}}, "run_times": {"this_property": ["The learned potential PET-OMat, first guess at the structure, which DFT may not use (20 atoms): 7 s on 4 vCPUs (Intel Xeon).", "The learned potential PET-OMat, screening and relaxations of candidate slabs, 3 runs (at most 96 atoms): from 86 s (1 face) to 4.5 min (14 faces) on 16 vCPUs, summing to 7.6 min.", "r²SCAN relaxation in a fixed cell, 9 runs (spin-polarised, cell with vacuum): from 54 s (40 atoms, 15 k-points, 6 steps) to 7.1 min (60 atoms, 49 k-points, 5 steps) on 16 vCPUs (AMD EPYC), summing to 23 min.", "r²SCAN single point, 17 runs (spin-polarised): from 18 s (20 atoms, 144 k-points) to 17 min (60 atoms, 110 k-points, cell with vacuum) on 16 vCPUs, summing to 41 min.", "r²SCAN single point with band energies, 6 runs (spin-polarised): from 15 s (20 atoms, 90 k-points, bands at 1 k-point) to 9.4 min (60 atoms, 110 k-points, bands at 38 k-points, cell with vacuum) on 16 vCPUs, summing to 22 min.", "HSE06 single point with band energies (20 atoms, 36 k-points, bands at 1 k-point, spin-polarised): 43 s on 16 vCPUs (AMD EPYC).", "HSE06 single point, 4 runs (spin-polarised, cell with vacuum): from 3.2 min (40 atoms, 12 k-points) to 18 min (80 atoms, 6 k-points) on 16 vCPUs, summing to 30 min.", "Together these used 33 vCPU-hours.", "These runs were for 4 cuts of its faces together."]}}